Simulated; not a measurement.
{"formula": "MnCuGa", "space_group": "P-62m", "property": "electric field gradients and quadrupole couplings", "method": {"name": "r²SCAN", "program": "dft", "known_error": "In our tests on 74 crystals, none a known magnet or with a U, 83 quadrupole couplings lay typically 10% from the measured ones, but small ones can be far off, and in four salts with nearly degenerate d orbitals Fe's Mössbauer splittings were mostly 1.6 to 3 times too large."}, "notes": ["The gradients are for atoms at rest. Vzz is the tensor's principal value of largest size. A coupling is the size of eQVzz/h, for the isotope's tabulated quadrupole moment Q (Stone, IAEA, INDC(NDS)-0833, 2021). A site's number counts its element's sites in the structure's order.", "The remaining notes are on the crystal's structure and ground state.", "r²SCAN can give a metal moments that are too large, or that the real one lacks, and can choose the wrong order.", "r²SCAN's large moments on Mn made several metals' volumes over 5% too large in our tests."], "caution": "Some of these results are doubtful; see the notes after them.", "structure": {"cell": {"a": 7.045, "c": 2.88}, "sites": [["Mn", "3f", 0.3699, 0, 0], ["Cu", "1a", 0, 0, 0], ["Cu", "2d", "1/3", "2/3", 0.5], ["Ga", "3g", 0.7035, 0, 0.5]], "relaxed_in": "r²SCAN", "starting_structure": "a calculated one from the Alexandria database"}, "values": {"sites": {"Mn": {"Vzz_1e21_V_per_m2": -2.21, "asymmetry": 0.28, "isotope": "55Mn", "quadrupole_coupling_size_MHz": 17.7, "highest_NQR_line_MHz": 5.22}, "Cu1": {"Vzz_1e21_V_per_m2": 1.93, "asymmetry": 0.16, "Vzz_axis": "along c", "isotope": "63Cu", "quadrupole_coupling_size_MHz": 10.3, "highest_NQR_line_MHz": 5.15}, "Cu2": {"Vzz_1e21_V_per_m2": 1.73, "asymmetry": 0.29, "Vzz_axis": "along c", "isotope": "63Cu", "quadrupole_coupling_size_MHz": 9.22, "highest_NQR_line_MHz": 4.67}, "Ga": {"Vzz_1e21_V_per_m2": 6.07, "asymmetry": 0.07, "isotope": "69Ga", "quadrupole_coupling_size_MHz": 25.1, "highest_NQR_line_MHz": 12.6}}}, "ground_state": {"method": "r²SCAN", "program": "dft", "energy_above_hull_meV_per_atom": 32, "magnetic_order": "antiferromagnetic"}, "notes_on_the_results": {"notes": ["By Löwdin's projections, Cu1's d orbitals hold 9.70 electrons, and dxy + dx²−y² − (dxz + dyz)/2 − dz² is −0.03, with z along the axis of Vzz; Cu2's d orbitals hold 9.72 electrons, and dxy + dx²−y² − (dxz + dyz)/2 − dz² is −0.05, with z along the axis of Vzz. These counts move charge from anions to cations, so they compare only between sites with like neighbours, and to about 0.03 electron. A positive imbalance makes Vzz more positive, but uneven p orbitals, which aren't counted, often outweigh it.", "At Mn and Ga, a coarser mesh of k-points may change the gradient by up to a quarter, or by 0.04 × 10²¹ V/m² where it is small.", "The gradients are those of the magnetic state, whose order, uneven filling of the orbitals or slight distortion can give a site a gradient or an asymmetry that the structure's symmetry forbids. Where it makes a site's atoms differ, the largest is given. Vzz runs from −2.21 to −1.89 at Mn and from +5.24 to +6.07 at Ga. An NQR line leaves out the hyperfine field of that order, which would split it.", "The remaining notes are on the crystal's structure and ground state.", "The crystal lies 32 meV per atom above another structure of this formula, one from Alexandria in space group P6_3/mmc.", "In its magnetic order, a distortion strains the crystal by up to 0.3% and shifts atoms by up to 0.02 Å, which is averaged out in the structure that is given."]}, "run_times": {"this_property": ["r²SCAN single point with electric field gradients, 2 runs (18 atoms, spin-polarised): 3.0 min (360 k-points) and 6.1 min (784 k-points) on 16 vCPUs (Intel Xeon).", "r²SCAN single point (18 atoms, 408 k-points, spin-polarised): 3.3 min on 16 vCPUs (Intel Xeon).", "Together these used 3.3 vCPU-hours."]}}